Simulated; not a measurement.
{"formula": "BaSnAs", "space_group": "P4/nmm", "property": "Mössbauer parameters", "of": {"nucleus": "119Sn"}, "method": {"name": "r²SCAN+rVV10", "program": "dft", "known_error": "In our tests its isomer shifts missed 27 measured ones by 0.12 mm/s on average, and its splittings were typically a quarter off, and too large for tin(II)."}, "notes": ["The parameters are for atoms at rest. Velocities are for the γ ray of 23.87 keV. The splitting has the sign of eQVzz, for the excited level's tabulated quadrupole moment Q of −132 mb (Stone, IAEA, INDC(NDS)-0833, 2021).", "The isomer shift is against CaSnO₃ or SnO₂, from the density at the nucleus by a straight line that is fitted to the measured shifts of 27 sites. How well it ranks similar crystals hasn't been tested.", "Spin–orbit coupling is left out, which can move the gradients at and beside Sn. In our tests it moved some heavy elements' by next to nothing, and Bi's in Bi₂Se₃ by over half."], "structure": {"origin_choice": 2, "cell": {"a": 4.664, "c": 9.302}, "sites": [["Ba", "2c", 0.25, 0.25, 0.1786], ["Sn", "2c", 0.25, 0.25, 0.5537], ["As", "2c", 0.25, 0.25, 0.8265]], "relaxed_in": "r²SCAN+rVV10", "starting_structure": "a calculated one, made by putting other elements into a structure from the Materials Project or the Crystallography Open Database and relaxing it with the learned potential PET-OMat"}, "values": {"sites": {"Sn": {"isomer_shift_mm_per_s": 2.47, "quadrupole_splitting_mm_per_s": 1.9, "Vzz_1e21_V_per_m2": -22.9, "asymmetry": 0, "Vzz_axis": "along c (towards a neighbouring As)"}}}, "ground_state": {"method": "r²SCAN+rVV10", "program": "dft", "energy_above_hull_meV_per_atom": 47, "magnetic_order": "none"}, "notes_on_the_results": {"notes": ["By Löwdin's projections, Sn's valence shell holds 1.54 s and 2.36 p electrons, of which the p orbital along the axis of Vzz holds 0.85 electrons, and the two across it 0.76 each on average. These counts move charge from anions to cations, so they compare only between sites with like neighbours, and to about 0.03 electron. In our tests an imbalance of under 0.2 electron followed the gradient poorly. In a few test crystals an s electron was worth about +3.6 mm/s of shift, and a p electron −0.4."]}, "run_times": {"this_property": ["r²SCAN+rVV10 single point with electric field gradients (6 atoms, 1,960 k-points): 12 s on 16 vCPUs (AMD EPYC).", "r²SCAN+rVV10 single point with electric field gradients (6 atoms, 968 k-points): 22 s on 4 vCPUs (AMD EPYC).", "r²SCAN+rVV10 single point (6 atoms, 432 k-points): 16 s on 4 vCPUs (AMD EPYC).", "Together these used 5.7 vCPU-minutes."]}}